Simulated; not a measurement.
{"formula": "KSrNpCl6", "space_group": "P-31c", "property": "relaxed structure and formation energy", "method": {"name": "r²SCAN+U (U = 1 eV on Np)", "program": "dft", "known_error": "On 18 oxides and halides of Np and Pu in our tests, each left out of the fit of its elements' energies, it missed measured formation enthalpies by 0.04 eV per atom on average, but, partly against estimated enthalpies, it put some halides 0.05 to 0.27 too low."}, "notes": ["A learned potential took the relaxation's first steps, and DFT finished it. No distortion of lower symmetry was looked for, except any that an order of spins or orbitals brings, so the crystal may be unstable against one.", "The values with spin–orbit coupling rest on a further run, with no atom moved and the spins started along c. All the others leave it out.", "The hull is built from a list of measured and predicted phases of these elements, in the same method. Most of those were relaxed by a learned potential and then loosely by DFT, which in a few left the potential's cell as it was.", "The energies of the metals with a U, and of O₂, F₂ and Cl₂, each have a shift that is fitted to measured formation enthalpies.", "In our tests on halides, partly against estimated enthalpies, the method favoured trivalent Np too much, by up to 0.25 eV per atom, which bears on the energy above the hull.", "The formation energy is relative to bcc K, fcc Sr (ferromagnetic in r²SCAN, unlike the real metal; the moments lower that metal by about 8 meV per Sr atom), Np's fitted energy and Cl₂'s fitted energy.", "Our list of phases has no other structure of this formula, so none was compared.", "The moments on neptunium are the spins alone, without the orbital moment, which opposes the spin and is usually as large or larger. The real moments on neptunium, and their order, may be quite different, or they may vanish.", "Neptunium has no stable isotope, so this crystal is radioactive.", "The formation energy isn't corrected for spin–orbit coupling.", "In our tests on NpO₂ and PuO₂, the gap in r²SCAN+U was 0.9 to 1.4 eV too narrow (against the measured gaps in McCleskey et al., J. Appl. Phys. 113, 013515, 2013).", "With spin–orbit coupling a gap in r²SCAN+U is usually too narrow, so it needn't be nearer the real one than the gap without.", "r²SCAN+U can choose the wrong magnetic order, or give one to a crystal that really has none."], "caution": "Some of these results are doubtful; see the notes after them.", "values": {"formation_energy_eV_per_atom": -2.491, "energy_above_hull_meV_per_atom": 63, "band_gap_eV": 2.92, "gap_is_direct": false, "least_direct_gap_eV": 2.94, "density_g_per_cm3": 3.1, "volume_Å3_per_atom": 34.32, "magnetic_order": "ferromagnetic", "kind_of_order_is_decided_in_this_method": false, "net_moment_μB_per_formula_unit": 4.0, "band_gap_with_spin_orbit_eV": 2.75, "dimensions_of_bonding": 3, "is_polar": false, "nearest_neighbours_Å": {"Np–Cl": 2.77, "Sr–Cl": 2.9, "K–Cl": 3.17}, "neighbours": {"K": "6 Cl at 3.17 Å [KCl₆ octahedron, angles 86 to 94°]", "Sr": "6 Cl at 2.90 Å [SrCl₆ octahedron, angles 78 to 96°]", "Np": "6 Cl at 2.77 Å [NpCl₆ octahedron, angles 83 to 94°]", "Cl": "1 Np at 2.77 Å, 1 Sr at 2.90 Å and 1 K at 3.17 Å"}, "lowest_mixture_of_other_formulas": [{"formula": "K2NpCl5", "space_group": "Pnma", "share_of_atoms": 0.444, "formation_energy_eV_per_atom": -2.386, "structure_is_by_analogy": true}, {"formula": "SrCl2", "space_group": "Fm-3m", "share_of_atoms": 0.333, "formation_energy_eV_per_atom": -2.837, "structure_is_from": "the Materials Project"}, {"formula": "NpCl3", "space_group": "P6_3/m", "share_of_atoms": 0.222, "formation_energy_eV_per_atom": -2.461, "structure_is_from": "the Materials Project"}], "energy_above_that_mixture_meV_per_atom": 63}, "structure": {"cell": {"a": 7.483, "c": 12.737}, "sites": [["K", "2b", 0, 0, 0], ["Sr", "2c", "1/3", "2/3", 0.25], ["Np", "2d", "2/3", "1/3", 0.25], ["Cl", "12i", 0.0131, 0.365, 0.633]], "relaxed_in": "r²SCAN+U (U = 1 eV on Np)", "before_relaxation": {"source": "a calculated one from the Alexandria database", "space_group": "P-31c", "cell": {"a": 7.463, "c": 13.279}, "sites": [["K", "2b", 0, 0, 0], ["Sr", "2c", "1/3", "2/3", 0.25], ["Np", "2d", "2/3", "1/3", 0.25], ["Cl", "12i", 0.017, 0.3704, 0.6357]]}}, "notes_on_the_results": {"notes": ["Through its 6 Cl, Sr shares edges with 3 Np. Through its 6 Cl, Np shares edges with 3 Sr. That count leaves out K.", "The magnetic order is undecided, since the lowest states are too close to rank with confidence. The spins lie 7.5 Å or more apart and hardly couple, so they would be paramagnetic at all but the lowest temperatures.", "Occupations of the f shells' natural orbitals, out of 1 for each spin, with U = 1 eV on Np: Np, majority 1.00 × 2, 0.99 × 2, 0.05, 0.02 × 2 and minority 0.04, 0.03 × 2, 0.01 × 3, 0.00. These 5f orbitals are found without spin–orbit coupling, which would mix them, so the real states are combinations of them.", "The electrons with a U may settle in several states, and this is the lowest that a search found in this cell.", "The band gap is indirect, from Γ to M. Both edges of the gap belong to the majority spin. The least direct gap within one spin lies at Γ."]}, "run_times": {"relaxation_and_ground_state": ["The learned potential PET-OMat, first guess at the structure, which DFT may not use (18 atoms): 7 s on 4 vCPUs (Intel Xeon).", "r²SCAN+U single point, 7 runs (18 atoms, spin-polarised): from 45 s (12 k-points, light settings) to 2.0 min (18 k-points) on 4 vCPUs (Intel Xeon), summing to 8.6 min.", "r²SCAN+U single point, 6 runs (spin-polarised): from 20 s (36 atoms, 9 k-points, light settings) to 66 s (18 atoms, 75 k-points) on 16 vCPUs (Intel Xeon), summing to 3.6 min.", "r²SCAN+U search for the lowest filling of the orbitals, 2 runs (18 atoms, 2×2×2 k-mesh, spin-polarised, light settings): 41 to 71 s each on 4 vCPUs (Intel Xeon).", "r²SCAN+U relaxation (18 atoms, 18 k-points, spin-polarised, 7 steps): 1.7 min on 16 vCPUs (Intel Xeon).", "r²SCAN+U single point with band energies, 3 runs (18 atoms, spin-polarised): from 24 s (12 k-points, bands at 15 k-points) to 59 s (75 k-points, bands at 26 k-points) on 16 vCPUs (Intel Xeon), summing to 2.0 min.", "r²SCAN+U+SOC single point with band energies, 2 runs (18 atoms, 12 k-points): 3.4 min (bands at 15 k-points) and 9.3 min (with a search for the band edges over many further k-points) on 16 vCPUs (Intel Xeon).", "Together these used 6.1 vCPU-hours."]}}